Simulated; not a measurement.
{"pair": "Mg–Zr", "atomic_numbers": [12, 40], "series": ["Short-range repulsion between Mg and another atom", "Short-range repulsion between Zr and another atom"], "about": "The energy of two neutral atoms as they're pushed together, over that of the separate atoms in the same method. It sets how an ion scatters and slows in plasma etching, sputtering and implantation. Each value is that of the lowest electronic state found with the nuclei at rest. A real collision can be too fast to stay in that state, and can eject electrons, and in a solid the neighbours change the last few eV.", "method": "All-electron calculations in PySCF, spin-unrestricted, with scalar relativity (spin-free X2C), Gaussian nuclei, density fitting and no spin–orbit coupling. The basis is Dyall's uncontracted all-electron triple-zeta one, to which we added even-tempered diffuse functions, and d and f functions in its gaps. It has no counterpoise correction. Of the functionals, r²SCAN is the main one, and only ωB97M-V has a term for dispersion.", "search": "At each distance r²SCAN searched the spins and the numbers of filled σ, π, δ and φ orbitals, in the like double-zeta basis, with real orbitals and the symmetry C2v. It moved one electron at a time, tried the neighbouring distances' configurations and orbitals, and tried opposite spins on the two atoms. The other methods ranked up to twelve of its configurations within 2 eV of its lowest, in that basis. Its own lowest few and each of theirs were then run in the triple-zeta basis, where each method gives its lowest. They all start from r²SCAN's orbitals, so they can miss a state that it puts higher or lacks, as where Hartree–Fock would part the two spins further, or slide into another of the same symmetry. No solution's stability was tested, so one may be a saddle point, and too high. For each free atom, up to eight within 2 eV were run in every method. A d-block atom was also run from every high-spin filling of its s and d orbitals, and of their hybrids. Under about 100 eV, Hartree–Fock then made a like search of its own for the pair, and gives the lower of its two results. MP2 and CCSD(T) weren't run on that search's states.", "correlated_methods": "CCSD(T) is unrestricted MP2 in the triple-zeta basis, plus the difference between CCSD(T) and MP2 in the double-zeta one, without its highest empty orbitals. For the pair it's the lowest over the configurations that are lowest in r²SCAN, ωB97M-V or MP2. A run with an amplitude over 0.6 has broken down, and isn't counted, for the pair or for an atom. CCSD(T) also needs the same Hartree–Fock determinant in both bases. So under 100 eV it isn't given where a jump in the difference between their MP2 correlation energies suggests otherwise, as at about 0.2% of points. MP2 and CCSD(T) correlate the outer 32 of the 52 electrons, and are given only at distances where a gap still lies between those and the rest. In MP2 tests of four heavy pairs that freeze shallow shells, that raised the repulsion by up to 4% at 20 to 110 eV, and by up to 16% at a few eV.", "formulas": "ZBL, Kr–C and Molière aren't calculations of this pair. They're the general screened Coulomb formulas that simulators of sputtering and implantation use, with the last two on Firsov's screening length, as in SDTrimSP's manual (Mutzke et al., report IPP 2019-02).", "numerical_checks": "A sample of 89 pairs was searched again, about twice as widely. Atoms with open d shells are the hardest to search, and there is one such atom in 39 of those pairs, and two in 14. Of the sample's 1845 distances, the second search was over 0.05 eV lower at 5 (at worst by 0.08 eV, for Mg–La at 2.2 Å, or 4% of its energy of 2.11 eV), and the first at 4 (at worst by 0.12 eV, for Br–Zr at 2 Å, or 7.1% of its energy of -1.67 eV). At 24 test geometries of 12 pairs, a much finer grid, exact integrals on the same density, and dropping fewer nearly dependent functions each moved r²SCAN's repulsion by at most 0.004 eV, and at most 0.7%.", "lab_check": "This sort of pair hasn't been checked against measurements, which we have only for pairs of noble gases. Pairs of noble gases missed our check against 26 curves of 14 pairs, which were fitted to the scattering of fast beams between 1954 and 1974, and mostly come from one review (Leonas, Sov. Phys. Usp. 15, 266 (1973)). At the middles of those curves, from 0.4 to 78 eV, r²SCAN's closest approach is off by a mean 5.4% (the mark was 5%, the signed mean is +3.7% and the worst 13%), CCSD(T)'s by 5.4% and the ZBL formula's by 9.7%. In its changes between pairs, of a mean 0.61 Å, r²SCAN is off by 21% (the mark was a third), with the right sign in 219 of the 222 over 0.1 Å.", "doubts": ["CCSD(T) puts the free Zr atom's configuration that is lowest in r²SCAN 0.7 eV over another. So the two methods' curves end in unlike atoms, and r²SCAN's last few eV are less sure, as are the formulas' errors against them.", "Some of these results are doubtful; see the notes after them."], "free_atoms_in_r²SCAN": {"Mg": {"spin": 0, "highest_filled_level_eV": -4.82}, "Zr": {"spin": 4, "highest_filled_level_eV": -3.19, "spin_in_other_methods": {"LDA": 2, "ωB97M-V": 2, "Hartree–Fock": 2, "MP2": 2, "CCSD(T)": 2}}}, "energies_eV": [{"distance_Å": 0.2, "r²SCAN": 9050.7, "LDA": 9034.6, "PBE0": 9048.4, "ωB97M-V": 9052.5, "Hartree–Fock": 9062.7, "ZBL": 8862.1, "Kr–C": 8827.4, "Molière": 8555.1}, {"distance_Å": 0.25, "r²SCAN": 5609.7, "LDA": 5596.5, "PBE0": 5607.6, "ωB97M-V": 5611.1, "Hartree–Fock": 5620.5, "MP2": 5613.1, "CCSD(T)": 5614.7, "ZBL": 5496.6, "Kr–C": 5530.3, "Molière": 5463.2}, {"distance_Å": 0.3, "r²SCAN": 3653.7, "LDA": 3642.6, "PBE0": 3651.8, "ωB97M-V": 3654.8, "Hartree–Fock": 3661.8, "MP2": 3655.5, "CCSD(T)": 3656.8, "ZBL": 3606.2, "Kr–C": 3665.6, "Molière": 3724.4}, {"distance_Å": 0.35, "r²SCAN": 2500.6, "LDA": 2490.7, "PBE0": 2499.0, "ωB97M-V": 2501.6, "Hartree–Fock": 2507.9, "MP2": 2501.8, "CCSD(T)": 2503.1, "ZBL": 2466.4, "Kr–C": 2528.3, "Molière": 2658.2}, {"distance_Å": 0.4, "r²SCAN": 1789.0, "LDA": 1780.0, "PBE0": 1787.7, "ωB97M-V": 1790.0, "Hartree–Fock": 1796.4, "MP2": 1790.1, "CCSD(T)": 1791.5, "ZBL": 1742.6, "Kr–C": 1797.2, "Molière": 1960.6}, {"distance_Å": 0.45, "r²SCAN": 1321.9, "LDA": 1313.8, "PBE0": 1320.8, "ωB97M-V": 1322.9, "Hartree–Fock": 1329.6, "MP2": 1322.9, "CCSD(T)": 1324.4, "ZBL": 1263.9, "Kr–C": 1308.4, "Molière": 1481.4}, {"distance_Å": 0.5, "r²SCAN": 986.9, "LDA": 980.1, "PBE0": 986.0, "ωB97M-V": 987.8, "Hartree–Fock": 993.4, "MP2": 987.4, "CCSD(T)": 988.6, "ZBL": 936.8, "Kr–C": 971.7, "Molière": 1139.6}, {"distance_Å": 0.6, "r²SCAN": 550.8, "LDA": 545.6, "PBE0": 549.9, "ωB97M-V": 551.0, "Hartree–Fock": 554.6, "MP2": 550.0, "CCSD(T)": 550.6, "ZBL": 541.5, "Kr–C": 562.1, "Molière": 700.6}, {"distance_Å": 0.7, "r²SCAN": 326.1, "LDA": 321.8, "PBE0": 325.4, "ωB97M-V": 326.2, "Hartree–Fock": 329.4, "MP2": 325.4, "CCSD(T)": 325.8, "ZBL": 329.7, "Kr–C": 342.0, "Molière": 445.9}, {"distance_Å": 0.8, "r²SCAN": 207.9, "LDA": 204.1, "PBE0": 207.2, "ωB97M-V": 207.8, "Hartree–Fock": 211.2, "MP2": 207.3, "CCSD(T)": 207.7, "ZBL": 208.6, "Kr–C": 216.2, "Molière": 290.5}, {"distance_Å": 0.9, "r²SCAN": 140.6, "LDA": 137.1, "PBE0": 140.0, "ωB97M-V": 140.5, "Hartree–Fock": 144.0, "MP2": 140.2, "CCSD(T)": 140.5, "ZBL": 136.0, "Kr–C": 140.8, "Molière": 192.5}, {"distance_Å": 1.0, "r²SCAN": 97.51, "LDA": 94.99, "PBE0": 97.37, "ωB97M-V": 98.06, "Hartree–Fock": 100.5, "MP2": 97.86, "CCSD(T)": 98.16, "ZBL": 90.81, "Kr–C": 93.88, "Molière": 129.2}, {"distance_Å": 1.1, "r²SCAN": 66.69, "LDA": 64.64, "PBE0": 66.56, "ωB97M-V": 67.41, "Hartree–Fock": 69.4, "MP2": 67.32, "CCSD(T)": 67.67, "ZBL": 61.87, "Kr–C": 63.72, "Molière": 87.6}, {"distance_Å": 1.2, "r²SCAN": 45.42, "LDA": 43.67, "PBE0": 45.32, "ωB97M-V": 46.11, "Hartree–Fock": 47.77, "MP2": 46.01, "CCSD(T)": 46.35, "ZBL": 42.9, "Kr–C": 43.86, "Molière": 59.9}, {"distance_Å": 1.3, "r²SCAN": 31.01, "LDA": 29.55, "PBE0": 30.95, "ωB97M-V": 31.68, "Hartree–Fock": 33.03, "MP2": 31.6, "CCSD(T)": 31.9, "ZBL": 30.21, "Kr–C": 30.54, "Molière": 41.25}, {"distance_Å": 1.4, "r²SCAN": 21.4, "LDA": 20.18, "PBE0": 21.38, "ωB97M-V": 21.99, "Hartree–Fock": 23.15, "MP2": 21.85, "CCSD(T)": 22.11, "ZBL": 21.59, "Kr–C": 21.45, "Molière": 28.57}, {"distance_Å": 1.5, "r²SCAN": 15.03, "LDA": 13.61, "PBE0": 14.98, "ωB97M-V": 15.22, "Hartree–Fock": 16.58, "MP2": 15.1, "CCSD(T)": 15.34, "ZBL": 15.63, "Kr–C": 15.18, "Molière": 19.89}, {"distance_Å": 1.6, "r²SCAN": 10.7, "LDA": 9.322, "PBE0": 10.54, "ωB97M-V": 10.78, "Hartree–Fock": 12.19, "MP2": 10.66, "CCSD(T)": 10.88, "ZBL": 11.45, "Kr–C": 10.81, "Molière": 13.91}, {"distance_Å": 1.8, "r²SCAN": 5.521, "LDA": 4.577, "PBE0": 5.555, "ωB97M-V": 5.839, "Hartree–Fock": 6.736, "MP2": 5.69, "CCSD(T)": 5.885, "ZBL": 6.358, "Kr–C": 5.555, "Molière": 6.883}, {"distance_Å": 2.0, "r²SCAN": 2.599, "LDA": 1.93, "PBE0": 2.625, "ωB97M-V": 3.19, "Hartree–Fock": 3.664, "MP2": 3.42, "CCSD(T)": 3.412, "ZBL": 3.668, "Kr–C": 2.898, "Molière": 3.448}, {"distance_Å": 2.2, "r²SCAN": 1.005, "LDA": 0.392, "PBE0": 1.026, "ωB97M-V": 1.619, "Hartree–Fock": 2.009, "MP2": 1.746, "CCSD(T)": 1.742, "ZBL": 2.184, "Kr–C": 1.529, "Molière": 1.744}, {"distance_Å": 2.4, "r²SCAN": 0.118, "LDA": -0.422, "PBE0": 0.133, "ωB97M-V": 0.721, "Hartree–Fock": 1.009, "MP2": 0.917, "CCSD(T)": 0.822, "ZBL": 1.335, "Kr–C": 0.814, "Molière": 0.89}, {"distance_Å": 2.6, "r²SCAN": -0.382, "LDA": -0.802, "PBE0": -0.346, "ωB97M-V": 0.245, "Hartree–Fock": 0.429, "MP2": 0.451, "CCSD(T)": 0.361, "ZBL": 0.833, "Kr–C": 0.436, "Molière": 0.457}], "closest_approach": {"about": "The turning point of a head-on collision with that energy in the centre-of-mass frame, by interpolating each method's energies.", "values": [{"energy_eV": 1, "distance_Å": {"r²SCAN": 2.201, "LDA": 2.106, "PBE0": 2.204, "ωB97M-V": 2.324, "Hartree–Fock": 2.402, "MP2": 2.374, "CCSD(T)": 2.349, "ZBL": 2.522, "Kr–C": 2.334, "Molière": 2.365}, "formulas'_errors_in_%_of_r²SCAN's_distance": {"ZBL": 14.6, "Kr–C": 6.1, "Molière": 7.5}, "of_the_methods_but_Hartree–Fock": {"spread_in_%_of_r²SCAN's_distance": 12.2, "against_ZBL": "all stop the atoms closer together"}}, {"energy_eV": 3, "distance_Å": {"r²SCAN": 1.964, "LDA": 1.905, "PBE0": 1.967, "ωB97M-V": 2.019, "Hartree–Fock": 2.067, "MP2": 2.042, "CCSD(T)": 2.041, "ZBL": 2.076, "Kr–C": 1.989, "Molière": 2.041}, "formulas'_errors_in_%_of_r²SCAN's_distance": {"ZBL": 5.7, "Kr–C": 1.3, "Molière": 3.9}, "of_the_methods_but_Hartree–Fock": {"spread_in_%_of_r²SCAN's_distance": 7.0, "against_ZBL": "all stop the atoms closer together"}}, {"energy_eV": 10, "distance_Å": {"r²SCAN": 1.62, "LDA": 1.581, "PBE0": 1.616, "ωB97M-V": 1.623, "Hartree–Fock": 1.666, "MP2": 1.619, "CCSD(T)": 1.626, "ZBL": 1.645, "Kr–C": 1.623, "Molière": 1.693}, "formulas'_errors_in_%_of_r²SCAN's_distance": {"ZBL": 1.5, "Kr–C": 0.2, "Molière": 4.5}, "of_the_methods_but_Hartree–Fock": {"spread_in_%_of_r²SCAN's_distance": 2.8, "against_ZBL": "all stop the atoms closer together"}}, {"energy_eV": 30, "distance_Å": {"r²SCAN": 1.309, "LDA": 1.296, "PBE0": 1.308, "ωB97M-V": 1.315, "Hartree–Fock": 1.327, "MP2": 1.314, "CCSD(T)": 1.317, "ZBL": 1.302, "Kr–C": 1.305, "Molière": 1.387}, "formulas'_errors_in_%_of_r²SCAN's_distance": {"ZBL": -0.5, "Kr–C": -0.3, "Molière": 5.9}, "of_the_methods_but_Hartree–Fock": {"spread_in_%_of_r²SCAN's_distance": 1.6, "against_ZBL": "they disagree on the sign"}}, {"energy_eV": 100, "distance_Å": {"r²SCAN": 0.993, "LDA": 0.986, "PBE0": 0.993, "ωB97M-V": 0.995, "Hartree–Fock": 1.001, "MP2": 0.994, "CCSD(T)": 0.995, "ZBL": 0.976, "Kr–C": 0.984, "Molière": 1.066}, "formulas'_errors_in_%_of_r²SCAN's_distance": {"ZBL": -1.8, "Kr–C": -0.9, "Molière": 7.3}, "of_the_methods_but_Hartree–Fock": {"spread_in_%_of_r²SCAN's_distance": 0.9, "against_ZBL": "all stop the atoms farther apart"}}, {"energy_eV": 300, "distance_Å": {"r²SCAN": 0.717, "LDA": 0.715, "PBE0": 0.717, "ωB97M-V": 0.718, "Hartree–Fock": 0.72, "MP2": 0.717, "CCSD(T)": 0.717, "ZBL": 0.72, "Kr–C": 0.728, "Molière": 0.792}, "formulas'_errors_in_%_of_r²SCAN's_distance": {"ZBL": 0.4, "Kr–C": 1.4, "Molière": 10.4}, "of_the_methods_but_Hartree–Fock": {"spread_in_%_of_r²SCAN's_distance": 0.4, "against_ZBL": "all stop the atoms closer together"}}, {"energy_eV": 1000, "distance_Å": {"r²SCAN": 0.4978, "LDA": 0.4966, "PBE0": 0.4976, "ωB97M-V": 0.4979, "Hartree–Fock": 0.4989, "MP2": 0.4979, "CCSD(T)": 0.4981, "ZBL": 0.4888, "Kr–C": 0.495, "Molière": 0.526}, "formulas'_errors_in_%_of_r²SCAN's_distance": {"ZBL": -1.8, "Kr–C": -0.5, "Molière": 5.7}, "of_the_methods_but_Hartree–Fock": {"spread_in_%_of_r²SCAN's_distance": 0.3, "against_ZBL": "all stop the atoms farther apart"}}, {"energy_eV": 3000, "distance_Å": {"r²SCAN": 0.3252, "LDA": 0.3248, "PBE0": 0.3251, "ωB97M-V": 0.3253, "Hartree–Fock": 0.3256, "MP2": 0.3253, "CCSD(T)": 0.3253, "ZBL": 0.3236, "Kr–C": 0.3264, "Molière": 0.3314}, "formulas'_errors_in_%_of_r²SCAN's_distance": {"ZBL": -0.5, "Kr–C": 0.4, "Molière": 1.9}, "of_the_methods_but_Hartree–Fock": {"spread_in_%_of_r²SCAN's_distance": 0.2, "against_ZBL": "all stop the atoms farther apart"}}]}, "momentum_transfer_cross_section": {"about": "The classical scattering integral of 1 − cos θ over the impact area, at that energy in the centre-of-mass frame, by our own quadrature. A calculated curve counts only where it's positive, so the pair's attraction is left out. The nuclear stopping is the energy that the moving atom loses to one at rest, integrated over the impact area, and so is that area times half its loss in a head-on collision. It's for the elements' mean masses, and leaves out electronic stopping.", "values": [{"energy_eV": 100, "area_Å²": {"r²SCAN": 3.72, "LDA": 3.67, "PBE0": 3.72, "ωB97M-V": 3.73, "Hartree–Fock": 3.79, "MP2": 3.73, "CCSD(T)": 3.74, "ZBL": 3.58, "Kr–C": 3.64, "Molière": 4.22}, "formulas'_errors_in_%_of_r²SCAN's_area": {"ZBL": -3.8, "Kr–C": -2.1, "Molière": 13.4}, "nuclear_stopping": {"Mg on Zr": {"energy_in_the_laboratory_eV": 127, "eV_Å²": {"r²SCAN": 157.0, "ZBL": 151.0}}, "Zr on Mg": {"energy_in_the_laboratory_eV": 475, "eV_Å²": {"r²SCAN": 588.0, "ZBL": 566.0}}}}, {"energy_eV": 300, "area_Å²": {"r²SCAN": 2.04, "LDA": 2.02, "PBE0": 2.04, "ωB97M-V": 2.04, "Hartree–Fock": 2.06, "MP2": 2.04, "CCSD(T)": 2.04, "ZBL": 2.02, "Kr–C": 2.06, "Molière": 2.45}, "formulas'_errors_in_%_of_r²SCAN's_area": {"ZBL": -1.1, "Kr–C": 1.0, "Molière": 19.8}, "nuclear_stopping": {"Mg on Zr": {"energy_in_the_laboratory_eV": 380, "eV_Å²": {"r²SCAN": 258.0, "ZBL": 255.0}}, "Zr on Mg": {"energy_in_the_laboratory_eV": 1426, "eV_Å²": {"r²SCAN": 968.0, "ZBL": 957.0}}}}, {"energy_eV": 1000, "area_Å²": {"r²SCAN": 0.993, "LDA": 0.987, "PBE0": 0.992, "ωB97M-V": 0.992, "Hartree–Fock": 0.996, "MP2": 0.992, "CCSD(T)": 0.992, "ZBL": 0.977, "Kr–C": 1.0, "Molière": 1.16}, "formulas'_errors_in_%_of_r²SCAN's_area": {"ZBL": -1.6, "Kr–C": 0.9, "Molière": 17.3}, "nuclear_stopping": {"Mg on Zr": {"energy_in_the_laboratory_eV": 1266, "eV_Å²": {"r²SCAN": 418.0, "ZBL": 411.0}}, "Zr on Mg": {"energy_in_the_laboratory_eV": 4753, "eV_Å²": {"r²SCAN": 1570.0, "ZBL": 1540.0}}}}, {"energy_eV": 3000, "area_Å²": {"r²SCAN": 0.462, "LDA": 0.46, "PBE0": 0.462, "ωB97M-V": 0.462, "Hartree–Fock": 0.463, "MP2": 0.462, "CCSD(T)": 0.462, "ZBL": 0.453, "Kr–C": 0.463, "Molière": 0.501}, "formulas'_errors_in_%_of_r²SCAN's_area": {"ZBL": -2.0, "Kr–C": 0.3, "Molière": 8.5}, "nuclear_stopping": {"Mg on Zr": {"energy_in_the_laboratory_eV": 3799, "eV_Å²": {"r²SCAN": 583.0, "ZBL": 571.0}}, "Zr on Mg": {"energy_in_the_laboratory_eV": 14260, "eV_Å²": {"r²SCAN": 2190.0, "ZBL": 2140.0}}}}]}, "electronic_states": {"about": "In r²SCAN. The screening is the energy as a share of the bare nuclei's repulsion. The spin is the excess of electrons with one spin over those with the other, or 2S. Where S² is well over S(S + 1), the determinant mixes several spin states, and its spin needn't be the true ground state's. Other methods' spins are given where their lowest configuration's differs. A dipole is positive if the second atom's end is. The next configuration's energy is over the lowest's, and is given only where one that was run lies within 1 eV. It has to differ in its numbers of σ, π, δ or φ electrons, or of doubly filled orbitals.", "values": [{"distance_Å": 0.2, "screening": 0.262, "electrons": "23 σ, 21 π, 8 δ", "spin": 2, "S²": 2.0, "highest_filled_level_eV": -2.96, "dipole_D": 0.12, "next_configuration_eV": 0.66, "starts_tried": 12}, {"distance_Å": 0.25, "screening": 0.203, "electrons": "22 σ, 22 π, 8 δ", "spin": 2, "S²": 2.0, "highest_filled_level_eV": -3.25, "dipole_D": 1.79, "starts_tried": 12}, {"distance_Å": 0.3, "screening": 0.159, "electrons": "22 σ, 22 π, 8 δ", "spin": 2, "S²": 2.0, "highest_filled_level_eV": -3.97, "dipole_D": 2.14, "starts_tried": 12}, {"distance_Å": 0.35, "screening": 0.127, "electrons": "22 σ, 22 π, 8 δ", "spin": 2, "S²": 2.0, "highest_filled_level_eV": -3.6, "dipole_D": 2.85, "starts_tried": 11}, {"distance_Å": 0.4, "screening": 0.104, "electrons": "22 σ, 22 π, 8 δ", "spin": 2, "S²": 2.01, "highest_filled_level_eV": -3.19, "dipole_D": 3.74, "starts_tried": 11}, {"distance_Å": 0.45, "screening": 0.0861, "electrons": "22 σ, 22 π, 8 δ", "spin": 2, "S²": 2.01, "highest_filled_level_eV": -2.78, "dipole_D": 4.58, "starts_tried": 12}, {"distance_Å": 0.5, "screening": 0.0714, "electrons": "22 σ, 22 π, 8 δ", "spin": 2, "S²": 2.02, "highest_filled_level_eV": -2.64, "dipole_D": 4.65, "next_configuration_eV": 0.37, "starts_tried": 12}, {"distance_Å": 0.6, "screening": 0.0478, "electrons": "24 σ, 20 π, 8 δ", "spin": 0, "S²": 0.0, "highest_filled_level_eV": -4.3, "dipole_D": 3.4, "next_configuration_eV": 0.74, "starts_tried": 14}, {"distance_Å": 0.7, "screening": 0.033, "electrons": "24 σ, 20 π, 8 δ", "spin": 0, "S²": 0.0, "highest_filled_level_eV": -4.57, "dipole_D": 3.6, "starts_tried": 16}, {"distance_Å": 0.8, "screening": 0.0241, "electrons": "24 σ, 20 π, 8 δ", "spin": 0, "S²": 0.0, "highest_filled_level_eV": -4.38, "dipole_D": 3.37, "starts_tried": 16}, {"distance_Å": 0.9, "screening": 0.0183, "electrons": "24 σ, 20 π, 8 δ", "spin": 0, "S²": 0.0, "highest_filled_level_eV": -3.71, "dipole_D": 3.0, "next_configuration_eV": 0.76, "starts_tried": 17}, {"distance_Å": 1.0, "screening": 0.0141, "electrons": "24 σ, 22 π, 6 δ", "spin": 4, "S²": 6.15, "highest_filled_level_eV": -3.67, "dipole_D": 2.97, "spin_in_other_methods": {"LDA": 0, "ωB97M-V": 0, "MP2": 0, "CCSD(T)": 0}, "next_configuration_eV": 0.42, "starts_tried": 16}, {"distance_Å": 1.1, "screening": 0.0106, "electrons": "24 σ, 22 π, 6 δ", "spin": 4, "S²": 6.18, "highest_filled_level_eV": -3.9, "dipole_D": 2.47, "starts_tried": 20}, {"distance_Å": 1.2, "screening": 0.00789, "electrons": "24 σ, 22 π, 6 δ", "spin": 4, "S²": 6.2, "highest_filled_level_eV": -3.64, "dipole_D": 2.45, "starts_tried": 19}, {"distance_Å": 1.3, "screening": 0.00583, "electrons": "24 σ, 22 π, 6 δ", "spin": 4, "S²": 6.23, "highest_filled_level_eV": -3.36, "dipole_D": 2.59, "next_configuration_eV": 0.68, "starts_tried": 17}, {"distance_Å": 1.4, "screening": 0.00434, "electrons": "24 σ, 22 π, 6 δ", "spin": 4, "S²": 6.26, "highest_filled_level_eV": -3.2, "dipole_D": 2.75, "spin_in_other_methods": {"LDA": 0, "ωB97M-V": 0, "MP2": "0, though it failed on another state, which may be lower", "CCSD(T)": "0, though it failed on another state, which may be lower"}, "next_configuration_eV": 0.34, "starts_tried": 20}, {"distance_Å": 1.5, "screening": 0.00326, "electrons": "24 σ, 22 π, 6 δ", "spin": 4, "S²": 6.28, "highest_filled_level_eV": -3.09, "dipole_D": 2.87, "spin_in_other_methods": {"LDA": 0, "PBE0": 0, "ωB97M-V": 0, "MP2": 0, "CCSD(T)": 0}, "next_configuration_eV": 0.11, "starts_tried": 24}, {"distance_Å": 1.6, "screening": 0.00248, "electrons": "24 σ, 24 π, 4 δ", "spin": 0, "S²": 0.0, "highest_filled_level_eV": -3.58, "dipole_D": 2.37, "spin_in_other_methods": {"Hartree–Fock": "4, though it failed on another state, which may be lower"}, "next_configuration_eV": 0.06, "starts_tried": 20}, {"distance_Å": 1.8, "screening": 0.00144, "electrons": "25 σ, 22 π, 5 δ", "spin": 4, "S²": 6.22, "highest_filled_level_eV": -3.14, "dipole_D": 2.29, "spin_in_other_methods": {"LDA": 0, "ωB97M-V": 0, "MP2": 0, "CCSD(T)": 0}, "next_configuration_eV": 0.17, "starts_tried": 28}, {"distance_Å": 2.0, "screening": 0.000752, "electrons": "25 σ, 22 π, 5 δ", "spin": 4, "S²": 6.22, "highest_filled_level_eV": -3.25, "dipole_D": 2.65, "next_configuration_eV": 0.5, "starts_tried": 21}, {"distance_Å": 2.2, "screening": 0.00032, "electrons": "25 σ, 22 π, 5 δ", "spin": 4, "S²": 6.17, "highest_filled_level_eV": -3.35, "dipole_D": 1.66, "next_configuration_eV": 0.68, "starts_tried": 21}, {"distance_Å": 2.4, "screening": 4.09e-05, "electrons": "25 σ, 22 π, 5 δ", "spin": 4, "S²": 6.02, "highest_filled_level_eV": -3.55, "dipole_D": 0.48, "spin_in_other_methods": {"MP2": 2}, "next_configuration_eV": 0.46, "starts_tried": 20}, {"distance_Å": 2.6, "screening": -0.000144, "electrons": "25 σ, 22 π, 5 δ", "spin": 4, "S²": 6.01, "highest_filled_level_eV": -3.57, "dipole_D": 0.39, "next_configuration_eV": 0.29, "starts_tried": 25}]}, "convergence_with_the_basis": [{"distance_Å": 0.35, "r²SCAN_eV": {"double_zeta": 2519.0, "triple_zeta": 2500.6, "quadruple_zeta": 2498.5}, "triple_over_quadruple_in_%": 0.1}, {"distance_Å": 0.7, "r²SCAN_eV": {"double_zeta": 327.8, "triple_zeta": 326.1, "quadruple_zeta": 325.7}, "triple_over_quadruple_in_%": 0.1}, {"distance_Å": 1.3, "r²SCAN_eV": {"double_zeta": 31.17, "triple_zeta": 31.01, "quadruple_zeta": 30.96}, "triple_over_quadruple_in_%": 0.2}, {"distance_Å": 2.0, "r²SCAN_eV": {"double_zeta": 2.58, "triple_zeta": 2.599, "quadruple_zeta": 2.6}, "triple_over_quadruple_in_%": 0.0}], "against_VASP": {"about": "How close VASP's PAW files can come. These are other runs than those above: r²SCAN without spin and with Fermi smearing of 0.3 eV, for the pair and its atoms, so that both codes treat spin and occupations alike. The values are free energies. VASP had its PBE-made files, a cubic box of 11 Å and the stated cutoff. Its error is against PySCF with all electrons, and includes those of its frozen cores, its overlapping spheres, its cutoff and its box, and that of PySCF's basis. The box's reached 3.5% in tests with Cs, at 3 eV. VASP's error is given as a percentage only where the all-electron repulsion is over 3 eV. A null is a run that didn't converge or finish, as VASP's may not where its spheres overlap far.", "values": [{"distance_Å": 0.8, "all_electrons_eV": 207.2, "VASP_eV": {"Mg and Zr_sv at 400 eV": 121.4, "Mg_pv and Zr_sv at 500 eV": 196.8, "Mg_sv_GW and Zr_sv_GW at 900 eV": 235.8}, "error_in_%": {"Mg and Zr_sv at 400 eV": -41.4, "Mg_pv and Zr_sv at 500 eV": -5.0, "Mg_sv_GW and Zr_sv_GW at 900 eV": 13.8}}, {"distance_Å": 0.9, "all_electrons_eV": 139.8, "VASP_eV": {"Mg and Zr_sv at 400 eV": 92.0, "Mg_pv and Zr_sv at 500 eV": 136.4, "Mg_sv_GW and Zr_sv_GW at 900 eV": 151.7}, "error_in_%": {"Mg and Zr_sv at 400 eV": -34.2, "Mg_pv and Zr_sv at 500 eV": -2.5, "Mg_sv_GW and Zr_sv_GW at 900 eV": 8.5}}, {"distance_Å": 1.0, "all_electrons_eV": 97.14, "VASP_eV": {"Mg and Zr_sv at 400 eV": 71.92, "Mg_pv and Zr_sv at 500 eV": 93.44, "Mg_sv_GW and Zr_sv_GW at 900 eV": 101.1}, "error_in_%": {"Mg and Zr_sv at 400 eV": -26.0, "Mg_pv and Zr_sv at 500 eV": -3.8, "Mg_sv_GW and Zr_sv_GW at 900 eV": 4.1}}, {"distance_Å": 1.1, "all_electrons_eV": 67.33, "VASP_eV": {"Mg and Zr_sv at 400 eV": 57.44, "Mg_pv and Zr_sv at 500 eV": 63.2, "Mg_sv_GW and Zr_sv_GW at 900 eV": 68.69}, "error_in_%": {"Mg and Zr_sv at 400 eV": -14.7, "Mg_pv and Zr_sv at 500 eV": -6.1, "Mg_sv_GW and Zr_sv_GW at 900 eV": 2.0}}, {"distance_Å": 1.2, "all_electrons_eV": 45.94, "VASP_eV": {"Mg and Zr_sv at 400 eV": 43.74, "Mg_pv and Zr_sv at 500 eV": 42.95, "Mg_sv_GW and Zr_sv_GW at 900 eV": 46.5}, "error_in_%": {"Mg and Zr_sv at 400 eV": -4.8, "Mg_pv and Zr_sv at 500 eV": -6.5, "Mg_sv_GW and Zr_sv_GW at 900 eV": 1.2}}, {"distance_Å": 1.3, "all_electrons_eV": 31.02, "VASP_eV": {"Mg and Zr_sv at 400 eV": 31.1, "Mg_pv and Zr_sv at 500 eV": 29.67, "Mg_sv_GW and Zr_sv_GW at 900 eV": 31.3}, "error_in_%": {"Mg and Zr_sv at 400 eV": 0.2, "Mg_pv and Zr_sv at 500 eV": -4.4, "Mg_sv_GW and Zr_sv_GW at 900 eV": 0.9}}, {"distance_Å": 1.4, "all_electrons_eV": 20.94, "VASP_eV": {"Mg and Zr_sv at 400 eV": 21.51, "Mg_pv and Zr_sv at 500 eV": 20.8, "Mg_sv_GW and Zr_sv_GW at 900 eV": 21.09}, "error_in_%": {"Mg and Zr_sv at 400 eV": 2.8, "Mg_pv and Zr_sv at 500 eV": -0.6, "Mg_sv_GW and Zr_sv_GW at 900 eV": 0.7}}, {"distance_Å": 1.5, "all_electrons_eV": 14.23, "VASP_eV": {"Mg and Zr_sv at 400 eV": 14.73, "Mg_pv and Zr_sv at 500 eV": 14.64, "Mg_sv_GW and Zr_sv_GW at 900 eV": 14.32}, "error_in_%": {"Mg and Zr_sv at 400 eV": 3.5, "Mg_pv and Zr_sv at 500 eV": 2.9, "Mg_sv_GW and Zr_sv_GW at 900 eV": 0.6}}, {"distance_Å": 1.6, "all_electrons_eV": 9.776, "VASP_eV": {"Mg and Zr_sv at 400 eV": 10.1, "Mg_pv and Zr_sv at 500 eV": 10.23, "Mg_sv_GW and Zr_sv_GW at 900 eV": 9.829}, "error_in_%": {"Mg and Zr_sv at 400 eV": 3.3, "Mg_pv and Zr_sv at 500 eV": 4.6, "Mg_sv_GW and Zr_sv_GW at 900 eV": 0.5}}, {"distance_Å": 1.8, "all_electrons_eV": 4.718, "VASP_eV": {"Mg and Zr_sv at 400 eV": 4.799, "Mg_pv and Zr_sv at 500 eV": 4.873, "Mg_sv_GW and Zr_sv_GW at 900 eV": 4.742}, "error_in_%": {"Mg and Zr_sv at 400 eV": 1.7, "Mg_pv and Zr_sv at 500 eV": 3.3, "Mg_sv_GW and Zr_sv_GW at 900 eV": 0.5}}, {"distance_Å": 2.0, "all_electrons_eV": 2.167, "VASP_eV": {"Mg and Zr_sv at 400 eV": 2.18, "Mg_pv and Zr_sv at 500 eV": 2.22, "Mg_sv_GW and Zr_sv_GW at 900 eV": 2.184}}]}, "notes_on_the_results": {"doubts": ["At 2.4 Å a coupled-cluster amplitude is over 0.25, so one determinant describes the pair poorly, and MP2 and CCSD(T) are less sure there."]}, "run_times": ["a free atom's levels in PySCF, in r²SCAN and then Hartree–Fock, to choose its frozen core, 2 runs (1 atoms): 2 to 7 s each on 16 vCPUs (AMD EPYC).", "all-electron runs of a free atom in PySCF: a search of its configurations in r²SCAN, and then LDA, PBE0, ωB97M-V, Hartree–Fock, MP2 and CCSD(T), 2 runs (1 atoms): 10 to 186 s each on 16 vCPUs (AMD EPYC, Intel Xeon).", "all-electron runs of the pair at each distance in PySCF: a search of its configurations in r²SCAN, and then LDA, PBE0, ωB97M-V, Hartree–Fock, MP2 and CCSD(T) (2 atoms): 3,890 s on 32 vCPUs (AMD EPYC).", "a search of the pair's configurations, in all-electron Hartree–Fock in PySCF (2 atoms): 1,630 s on 16 vCPUs (AMD EPYC).", "all-electron runs of a free atom in PySCF, from each high-spin filling of its s and d orbitals: r²SCAN, LDA, PBE0, ωB97M-V, Hartree–Fock, MP2 and CCSD(T) (1 atoms): 259 s on 16 vCPUs (AMD EPYC).", "all-electron r²SCAN single points without spin in PySCF, of the pair and its atoms (2 atoms): 73 s on 16 vCPUs (AMD EPYC)."]}